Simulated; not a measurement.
{"formula": "K2PdP2", "space_group": "Cmcm", "property": "Seebeck coefficient against doping and temperature", "of": {"carriers": "electrons"}, "method": {"name": "Boltzmann equation at a constant relaxation time, on r²SCAN's bands with spin–orbit coupling and without rVV10", "program": "The DFT code and BoltzTraP2 26.3.1", "known_error": "In our only tests with gaps over 1 eV in r²SCAN, on three oxides and TiCoSb, whose gaps reach 2.2 eV, it fell short of all 14 measured coefficients, typically by a third."}, "notes": ["BoltzTraP2 interpolated the bands from 450 k-points that symmetry leaves distinct, and misses further points near the edges by about 1 meV.", "Each mass is that of one parabolic band with as many electrons and the same conductivity or Seebeck coefficient. Those are of the electrons alone, and count the undoped crystal's own among them.", "While one sign of carrier conducts, the coefficient depends on how the relaxation time changes with energy, and not on its length. The second set of values has scattering in proportion to the density of states, which in doped crystals missed measurements by more, nearly always falling short, and sometimes had the wrong sign.", "Doping only moves the Fermi level in the static crystal's bands, which is crude at 10²¹ per cm³. Phonon drag and polarons are left out, and whether the crystal can be so doped or so heated isn't calculated."], "caution": "Some of these results are doubtful; see the notes after them.", "values": {"net_doping_per_cm3": [1e+18, 1e+19, 1e+20, 1e+21], "seebeck_coefficient_microvolt_per_K": {"300 K": [-690, -492, -296, -118], "600 K": [-769, -572, -374, -182], "900 K": [-57, -580, -412, -216]}, "seebeck_coefficient_with_scattering_by_density_of_states_microvolt_per_K": {"300 K": [-635, -438, -246, -87], "600 K": [-738, -543, -347, -168], "900 K": [362, -513, -406, -219]}, "seebeck_coefficient_by_axis_microvolt_per_K": {"a": {"300 K": [-696, -498, -301, -120], "600 K": [-770, -571, -373, -180], "900 K": [-745, -604, -407, -209]}, "b": {"300 K": [-690, -493, -300, -140], "600 K": [-799, -601, -404, -216], "900 K": [-689, -643, -448, -253]}, "c": {"300 K": [-662, -464, -268, -96], "600 K": [-740, -552, -355, -170], "900 K": [582, -393, -411, -224]}}, "conductivity_over_relaxation_time_1e18_per_ohm_m_s": {"300 K": [0.018, 0.18, 1.8, 16], "600 K": [0.015, 0.15, 1.5, 14], "900 K": [0.037, 0.14, 1.3, 13]}, "conductivity_over_relaxation_time_by_axis_1e18_per_ohm_m_s": {"a": {"300 K": [0.042, 0.42, 4.2, 37], "600 K": [0.035, 0.35, 3.5, 33], "900 K": [0.048, 0.31, 3.1, 29]}, "b": {"300 K": [0.0043, 0.043, 0.41, 3.7], "600 K": [0.004, 0.04, 0.4, 3.9], "900 K": [0.0068, 0.042, 0.42, 4.2]}, "c": {"300 K": [0.0083, 0.082, 0.79, 5.6], "600 K": [0.0055, 0.054, 0.54, 4.6], "900 K": [0.058, 0.054, 0.46, 4.3]}}, "undoped_seebeck_coefficient_microvolt_per_K": {"600 K": 406, "900 K": 287}, "undoped_seebeck_coefficient_with_scattering_by_density_of_states_microvolt_per_K": {"600 K": 780, "900 K": 558}, "undoped_seebeck_coefficient_by_axis_microvolt_per_K": {"a": {"600 K": -1089, "900 K": -751}, "b": {"600 K": -706, "900 K": -548}, "c": {"600 K": 940, "900 K": 653}}, "undoped_conductivity_over_relaxation_time_1e18_per_ohm_m_s": {"600 K": 0.00081, "900 K": 0.041}, "undoped_conductivity_over_relaxation_time_by_axis_1e18_per_ohm_m_s": {"a": {"600 K": 0.00058, "900 K": 0.028}, "b": {"600 K": 8e-05, "900 K": 0.0046}, "c": {"600 K": 0.0018, "900 K": 0.091}}, "undoped_carriers_of_each_sign_per_cm3": {"600 K": 1.6e+16, "900 K": 8.9e+17}, "fermi_level_above_the_conduction_band_bottom_eV": {"300 K": [-0.15, -0.09, -0.02, 0.06], "600 K": [-0.35, -0.23, -0.11, 0.03], "900 K": [-0.53, -0.39, -0.21, -0.01]}, "conductivity_mass_in_electron_masses": {"300 K": [1.5, 1.6, 1.6, 1.8], "600 K": [1.9, 1.9, 1.9, 2.1], "900 K": [2.1, 2.1, 2.1, 2.2]}, "seebeck_mass_in_electron_masses": {"300 K": [4.6, 4.6, 4.6, 4.4], "600 K": [4.3, 4.3, 4.2, 4.1], "900 K": [3.8, 3.8, 3.8, 3.7]}, "highest_power_factor_over_relaxation_time_1e10_W_per_m_K2_s": {"300 K": 23, "600 K": 46, "900 K": 59}, "doping_at_that_power_factor_per_cm3": {"300 K": 5e+20, "600 K": 1e+21, "900 K": 1e+21}, "seebeck_coefficient_at_that_power_factor_microvolt_per_K": {"300 K": -162, "600 K": -182, "900 K": -216}, "gap_of_these_bands_eV": 1.1}, "structure": {"cell": {"a": 6.281, "b": 14.015, "c": 5.838}, "sites": [["K", "4c", 0, 0.2098, 0.25], ["K", "4c", 0, 0.5797, 0.25], ["Pd", "4a", 0, 0, 0], ["P", "8g", 0.1726, 0.8876, 0.25]], "relaxed_in": "r²SCAN+rVV10", "starting_structure": "a calculated one from the Materials Project"}, "ground_state": {"method": "r²SCAN+rVV10", "program": "dft", "energy_above_hull_meV_per_atom": 0, "magnetic_order": "none"}, "notes_on_the_results": {"notes": ["The undoped crystal's own electrons and holes change the coefficient by 10 μV/K or more up to 10¹⁹ per cm³ at 900 K, and the second set's often at heavier doping and lower temperature too. Those values hang on the gap, and on giving electrons and holes the same relaxation time. r²SCAN usually makes a gap too narrow. HSE06 gives these bands a gap of 1.77 eV.", "The bands have a gap of 1.10 eV, against a gap of 1.10 eV without spin–orbit coupling.", "Within 0.3 eV of their bottom, the conduction bands have minima at a point near k = (0.54, 0.01, 0.33) (4 valleys), at the zone-boundary point k = (0.5, 0.5, 0.5) (2 valleys, 0.04 eV higher) and at a point near k = (0.46, 0.04, 0.15) (2 valleys, 0.11 eV higher). Here k is in the reciprocal axes of the conventional cell. Valleys with a barrier of under 15 meV between them count as one.", "The undoped values hang on the gap, and the coefficient above all on the assumption that electrons and holes have the same relaxation time. At 600 K they hold only for a perfect crystal, since a real one's defects can outnumber so few carriers. At 600 K the coefficient can be tens of μV/K off, since the sums count no state over 18 kT from the Fermi level. At 300 K the gap is too wide for the sums to give them.", "The values without an axis are for grains of all orientations side by side. It can conduct under 5% as well along b as it does at best, so the coefficient there is of little use, and a few carriers of the other sign can set it.", "The highest power factor is sought among the dopings of 10¹⁷ to 10²¹ per cm³ that give the coefficient the carriers' own sign, and leave the Fermi level within 0.5 eV of the gap. At 600 and 900 K it is still rising at one of those limits.", "The remaining notes are on the crystal's structure and ground state.", "At its size, the gap in r²SCAN+rVV10 is typically 20 to 40% too narrow, by our tests, and can be under half the real one."]}, "run_times": {"this_property": ["r²SCAN single point, 2 runs (10 atoms): 8 s (36 k-points) and 14 s (160 k-points) on 4 vCPUs (AMD EPYC).", "r²SCAN single point with band energies, 3 runs (10 atoms, 36 k-points): from 11 s (bands at 15 k-points) to 19 s (bands at 65 k-points) on 4 vCPUs (AMD EPYC), summing to 42 s.", "r²SCAN+SOC single point with band energies, 3 runs (10 atoms, 36 k-points): from 12 s (bands at 36 k-points) to 35 s (bands at 197 k-points) on 16 vCPUs (AMD EPYC), summing to 73 s.", "BoltzTraP2, band interpolation and Boltzmann transport (10 atoms, 8 bands, 450 irreducible k-points): 5 s on 4 vCPUs (AMD EPYC).", "BoltzTraP2, band interpolation and search for valleys (10 atoms, 8 bands, 450 irreducible k-points): 4 s on 4 vCPUs (AMD EPYC).", "Together these used 24 vCPU-minutes."]}}